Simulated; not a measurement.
{"step": "Ti(N(CH3)2)2Cl2* + H* → Ti(N(CH3)2)2Cl* + HCl*", "face": "C49-TiSi₂(021)", "about": "Part of a network of reactions for the thermal atomic layer deposition of TiSi2 on itself. The slab was cut from the crystal at rev-vdW-DF2's lattice (a = 3.537, b = 13.585, c = 3.572 Å), and is 8.6 Å thick, with its lowest 56% of atoms held and Si outermost. In rev-vdW-DF2 it had the lowest surface energy, by only 0.1%, of 34 endings of 9 low-index faces that aren't polar, each in its smallest cell, at chemical potentials midway between those of the film's equilibria with its two neighbouring solids. In rev-vdW-DF2's tests of this slab with Cl, CO and an adatom, a finer k-mesh than the energies' moved an energy of adsorption by up to 0.010 eV (0.7%), a wider cell (where the site was the same) by 0.01 eV (0.8%), and more held layers by 0.04 eV (3.3%), where the percentages are of those energies' mean size. By rev-vdW-DF2's static energies this ending would take up more Si even at the film's Si-poor limit, so a lone fragment here binds to a face that would probably be partly covered. The solid TiSi2 of a cycle's reactions is the usual form, against which this one's static energy is -0.015 eV an atom in rev-vdW-DF2. The film is taken to be this form of the crystal, though it may grow in another, or be amorphous.", "method": "Plane-wave PAW DFT in our DFT code. rev-vdW-DF2 made the structures and vibrations, from starts that learned potentials proposed, and r²SCAN+rVV10, optB88-vdW and RPBE are single points on those structures. optB88-vdW is close kin to rev-vdW-DF2, so their agreement shows little, and RPBE has no dispersion, so it binds large fragments too weakly. A star marks what is adsorbed. Each fragment is alone in its cell on a clean face, where a film that grows is crowded and rough. Energies are electronic, with no zero-point energy unless they say so. The slab is Ti30Si60, with its lowest 50 atoms held, in a cell of 1.36 nm² by 25 Å, with a dipole correction. Its k-mesh is 2×2 shifted for structures and 3×3 for energies, which are extrapolated from a Gaussian smearing of 0.2 eV. Each energy had a search for lower electronic states. rev-vdW-DF2's also tested for a magnet, and the other methods have spin only where it found one. Wavenumbers are with the slab held still, so by the reduced mass the stretch of a bond to one of its atoms is too low, by up to about half where that atom is much the lighter. Reactants and products are each at their lowest found, and apart, from runs that aren't among those timed here. For a metal complex that any cycle doses, a whole silane, H2, O2, O3 and N2O, that is only among the forms in which it lands from the gas. Atoms count as bonded within 1.22 times the sum of their covalent radii plus 0.1 Å, and hollows of different stacking aren't told apart.", "search": "The learned potential PET-MAD began 18 scans and 40 guesses with the bonds half made, and refined the lowest, which it also tried at 24 other places. Another learned potential climbed from 32 copies of the lowest tops. DFT tried 2 of the lowest paths, and a lower one may exist. Moves between sites and conformers are taken to be faster than the step. One calculator jumped between all these structures, which is the likely cause of any warning on its trajectory's energy.", "known_errors": ["Against 15 barriers of small molecules on Ru, Rh, Ir and NiAl, derived from measurements (three are those of functionals that match molecular beams, one of them RPBE), the mean absolute error was 0.41 eV (46% of the mean size) in rev-vdW-DF2, 0.50 (55%) in r²SCAN+rVV10, 0.35 (39%) in optB88-vdW and 0.16 (18%) in RPBE. On average rev-vdW-DF2 put the 7 from the gas 0.56 eV (77%) too low, the 5 splittings on the surface 0.29 eV (31%) too low and the 3 recombinations 0.28 eV (22%) too high. In rev-vdW-DF2, 29 differences between them of over 0.2 eV (0.87 on average) were 58% off, and 86% had the right sign. So rev-vdW-DF2 missed our pass mark (0.2 eV and 25%, with differences under 50% off and 85% right in sign). RPBE met it. Trends between faces are barely tested. No measured case had a halogen, a precursor or a large ligand, or was on Mo or a silicide.", "In all 26 whole reactions that were checked against tabulated enthalpies (of metal halides, carbonyls and RuO₄), all four methods put the way from the gaseous precursor to the film too far uphill, by a mean 1.6 to 1.9 eV a molecule (47% to 57% of the mean size). Their spread doesn't show this error, and how it's shared among the steps is unknown.", "A random 162 steps were searched again on PET-MAD alone, about three times as hard and from another seed. In rev-vdW-DF2 its top was over 0.1 eV lower (about 14% of a typical barrier) in 24, and that much higher in 11. Only 10 of the lower ones were converged saddles that lead to the products, and those were at most 0.5 eV lower.", "As a test of the program alone, VASP made r²SCAN+rVV10 single points on the same structures for 1099 steps of smaller fragments without spin. Its barriers differed from our DFT code's by a mean 0.004 eV (0.6% of their mean size), and by at most 0.03."], "outcome": "The top is a saddle that was converged on DFT's forces, with a negative curvature along its mode. DFT relaxations from its two sides gave the structures before and after it. Those could stop at 0.05 eV/Å, so either may be a shelf and no true minimum.", "top_above_the_reactants_eV": {"rev-vdW-DF2": 1.5, "r²SCAN+rVV10": 1.58, "optB88-vdW": 1.51, "RPBE": 1.46, "range": "0.12 eV, 8% of their mean size (0.08 eV without RPBE)"}, "reaction_energy_eV": {"rev-vdW-DF2": 1.26, "r²SCAN+rVV10": 1.4, "optB88-vdW": 1.26, "RPBE": 0.97, "range": "0.43 eV, 35% of their mean size (0.14 eV without RPBE)", "signs": "agree"}, "rates": {"about": "By transition-state theory, at kT/h over the highest in free energy of the top and the two sides, with no tunnelling, diffusion or count of equivalent paths. Where two fragments meet, a constant is per site, and is to be multiplied by both coverages. The adsorbate's atoms vibrate harmonically on a rigid slab, with imaginary modes and those under 50 cm⁻¹ raised to that, which understates the entropy of what is loosely bound.", "°C": [200, 300, 400], "forward": {"rev-vdW-DF2_zero_point_change_to_the_top_eV": -0.01, "rev-vdW-DF2_prefactor_over_the_top_at_300_°C_per_s": "4.2e+12", "log10_rate_constant_per_s": {"rev-vdW-DF2": [-3.3, -0.5, 1.5], "r²SCAN+rVV10": [-4.1, -1.2, 0.9], "optB88-vdW": [-3.3, -0.5, 1.5], "RPBE": [-2.8, -0.1, 1.8], "range": [1.3, 1.1, 0.9], "range_without_RPBE": [0.8, 0.7, 0.6]}}, "backward": {"rev-vdW-DF2_zero_point_change_to_the_top_eV": -0.01, "rev-vdW-DF2_prefactor_over_the_top_at_300_°C_per_s": "2.1e+11", "log10_rate_constant_per_s": {"rev-vdW-DF2": [8.9, 9.3, 9.6], "r²SCAN+rVV10": [9.5, 9.8, 10.0], "optB88-vdW": [8.9, 9.2, 9.5], "RPBE": [6.3, 7.1, 7.7], "range": [3.2, 2.7, 2.3], "range_without_RPBE": [0.6, 0.6, 0.5]}}}, "in_rev-vdW-DF2": {"apart": {"Ti(N(CH3)2)2Cl2*": "Ti to 2 Si and 1 Ti; N to 1 Si (×2); Cl to 1 Si and 1 Ti", "H*": "H to 1 Si", "Ti(N(CH3)2)2Cl*": "Ti to 4 Si and 2 Ti; N to 1 Si (×2)", "HCl*": "no bond to the slab"}, "along_the_path": {"before": {"eV_against_the_top_on_the_structures_mesh": -1.15, "parting_Ti1–Cl21_Å": 2.32, "forming_Cl21–H22_Å": 2.67, "bonded": "Ti to 4 Si and 1 Ti; N to 1 Si (×2); Cl to 1 Si; H to 1 Si"}, "top": {"eV_against_the_top_on_the_structures_mesh": 0.0, "parting_Ti1–Cl21_Å": 3.24, "forming_Cl21–H22_Å": 1.38, "bonded": "Ti to 4 Si and 1 Ti; N to 1 Si (×2)"}, "after": {"eV_against_the_top_on_the_structures_mesh": -0.22, "parting_Ti1–Cl21_Å": 4.99, "forming_Cl21–H22_Å": 1.33, "bonded": "Ti to 3 Si and 1 Ti; N to 1 Si (×2)"}}, "at_the_top": {"bonds_to_the_slab_Å": {"Ti1–Si(s)": [2.62, 2.83, 2.85, 3.03], "Ti1–Ti(s)": [2.85], "N6–Si(s)": [1.87], "N15–Si(s)": [1.83]}, "own_bonds_Å": {"Ti1–N6": 2.21, "C2–N6": 1.49, "N6–C7": 1.48, "Ti1–N15": 2.32, "C11–N15": 1.48, "N15–C16": 1.49, "Ti1–Cl20": 2.29, "Cl21–H22": 1.38}, "bader_charge_e": -0.69, "bader_charges_e": {"Ti1": 1.51, "C2": 0.28, "N6": -1.38, "C7": 0.3, "C11": 0.26, "N15": -1.4, "C16": 0.29, "Cl20": -0.59, "Cl21": -0.4}, "work_function_eV": {"clean": 4.95, "with_it": 4.72}, "d_band_centre_of_the_bonded_atoms_when_clean_eV": 1.01, "largest_move_of_a_slab_atom_Å": 0.44, "wavenumbers_cm-1": "58i 55 60 69 84 85 107 120 171 177 200 214 220 238 260 268 272 281 291 311 314 342 355 428 435 440 497 522 579 876 894 1003 1005 1061 1069 1088 1095 1122 1127 1199 1200 1364 1382 1402 1408 1410 1416 1422 1428 1431 1435 1440 1456 1714 2718 2900 2902 2911 2966 2985 2997 2997 3026 3027 3030 3043", "structure_Å": "Ti1 0.00 0.00 1.45; C2 -2.76 -0.93 2.65; H3 -2.40 -1.89 2.24; H4 -2.48 -0.87 3.71; H5 -3.86 -0.90 2.54; N6 -2.16 0.21 1.92; C7 -2.65 1.46 2.53; H8 -2.31 2.34 1.97; H9 -3.75 1.46 2.54; H10 -2.28 1.53 3.57; C11 2.93 1.61 1.66; H12 2.97 1.83 2.73; H13 3.99 1.61 1.29; H14 2.36 2.42 1.17; N15 2.30 0.30 1.41; C16 3.07 -0.71 2.19; H17 2.71 -1.72 1.99; H18 2.95 -0.49 3.26; H19 4.14 -0.65 1.92; Cl20 0.26 -1.05 3.47; Cl21 0.32 2.72 3.19; H22 0.17 2.91 1.83; Ti(s) -0.20 0.04 -1.39; Si(s) -0.26 2.48 -0.27; Si(s) 2.17 -0.03 -0.39; Si(s) -2.47 0.01 0.09; Si(s) 0.29 -2.24 0.13"}}, "run_times": ["a search for a fragment's poses with the learned potential PET-MAD (111 atoms): 1,266 s on 16 vCPUs (AMD EPYC).", "a search for a step's saddles with the learned potential PET-MAD (112 atoms): 2,661 s on 16 vCPUs (AMD EPYC).", "rev-vdW-DF2 search for a saddle and its ends in our DFT code, with the learned potential PET-MAD choosing the steps, 2 runs (112 atoms): 617 to 677 s each on 16 vCPUs (AMD EPYC).", "rev-vdW-DF2 relaxation of a slab in our DFT code (90 atoms): 52 s on 16 vCPUs (Intel Xeon).", "rev-vdW-DF2 single point on a slab in our DFT code, with a search for lower electronic states, 3 runs (90 to 112 atoms): 31 to 463 s each on 16 vCPUs (AMD EPYC, Intel Xeon).", "r²SCAN+rVV10 single point on a slab in our DFT code, with a search for lower electronic states, 2 runs (90 to 112 atoms): 119 to 166 s each on 16 vCPUs (AMD EPYC).", "optB88-vdW single point on a slab in our DFT code, with a search for lower electronic states, 2 runs (90 to 112 atoms): 33 to 72 s each on 16 vCPUs (AMD EPYC).", "RPBE single point on a slab in our DFT code, with a search for lower electronic states, 2 runs (90 to 112 atoms): 42 to 44 s each on 16 vCPUs (AMD EPYC).", "searches for saddles and their ends with a learned potential, and not DFT (112 atoms): 34 s on one shared H100.", "rev-vdW-DF2 force constants of an adsorbate by finite differences in our DFT code, 4 runs (112 atoms): 540 to 1,654 s each on 16 vCPUs (AMD EPYC, Intel Xeon)."]}